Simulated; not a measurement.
{"material": "amorphous Hf₅₆Ta₄₄ oxide", "family": "amorphous high-κ oxides", "design": {"base": "Hf", "second": "Ta", "second_percent": 44, "third": null, "third_percent": 0, "fourth": null, "fourth_percent": 0, "nitrogen": 0}, "nominal_atomic_percent": {"Hf": 17.39, "O": 68.94, "Ta": 13.66}, "method": "One cell of this glass, which learned potentials quenched from the melt and DFT then relaxed. One cell's values scatter about the glass's. Springs kept the hot anions from pairing. So fast a quench leaves more disorder than a real glass has, and the composition may really crystallise or unmix. VASP then calculated the cells in r²SCAN+rVV10 at one k-point, without spin. A cell counts as relaxed if no force is over 0.15 eV/Å. A learned potential proposes how the ions follow a strain or a field, and directions in which it slides are pinned. That can leave one cell's modulus a fifth too high. The moduli are Voigt's averages, an upper bound. Neighbours are counted within 1.32 times the cation's usual distance to its three nearest anions, and their means are over the cations. The mean bond length averages each kind of bond's median. The formation energy is from the elements' crystals and molecules, whose runs had their own cutoff and k-meshes, with no correction. The electrons' responses are plain r²SCAN's. The spectrum is of independent electrons on a finer mesh, with the empty bands raised by HSE06's shift. Tauc's line is fitted where α is 30,000 to 200,000 per cm, and no gap is given where it ends well below the cells' lowest transitions. The index is at 633 nm, from ε∞ in a finite field, with that spectrum's dispersion.", "check_against_measurements": {"summary": "Against measurements on dense films and bulk glasses of oxides and oxynitrides, this method's mean error, and its root-mean-square error in a change, were: density 1% low and 5% (45 cases); Young's modulus 18% low and 21% (29 cases); index 1% high and 3% (34 cases); dielectric constant κ 3% low and 37% (76 cases); Tauc gap 13% low and 23% (31 cases, and 1 with no value). Over amorphous materials of all sorts, they were 1% high and 2% for 50 bond lengths, and 1% high and 13% for 53 coordination numbers. No formation energy or thermal conductivity was compared.", "properties": {"density": {"bar": "met", "least_change_taken_as_resolved": "12%"}, "Young's modulus": {"bar": "missed, with an error in a change of 21% (23% among films), against a bar of 11% and 64% for predicting no change", "least_change_taken_as_resolved": "26%"}, "refractive index": {"bar": "missed, with an error in a change of 4.1% among films, against a bar of 3.5% and 19% for predicting no change", "least_change_taken_as_resolved": "7%"}, "dielectric constant κ": {"bar": "missed, with an error in a change of 37% (45% among films), against a bar of 15% and 90% for predicting no change", "least_change_taken_as_resolved": "57%"}, "Tauc gap": {"bar": "missed, with an error in a change of 23%, against a bar of 9% and 39% for predicting no change", "least_change_taken_as_resolved": "26%"}, "mean bond length": {"bar": "missed, with an error in a change of 2.7% among films, against a bar of 2% and 22% for predicting no change", "least_change_taken_as_resolved": "4%"}, "mean coordination number": {"bar": "missed, with an error in a change of 13% (15% among films), against a bar of 10% and 69% for predicting no change", "least_change_taken_as_resolved": "17%"}}}, "atoms_in_the_cell": {"Hf": 18, "O": 71, "Ta": 14}, "density_g_per_cm3": 8.41, "youngs_modulus_gpa": 124.734, "mean_coordination": 6.031, "mean_bond_length_angstrom": 2.051, "formation_energy_ev_per_atom": -3.388, "bulk_modulus_gpa": 96.704, "shear_modulus_gpa": 48.534, "failures": [], "structure_from_the_learned_potential": {"cubic_cell_side_angstrom": 11.126, "positions_angstrom": {"Hf": [[1.73, 9.232, 5.768], [0.211, 2.641, 8.87], [0.952, 10.611, 10.913], [3.545, 8.896, 3.025], [8.633, 11.084, 10.145], [1.34, 6.275, 4.329], [9.389, 4.495, 3.245], [5.722, 6.235, 8.55], [0.549, 5.827, 7.752], [4.11, 3.85, 3.233], [1.675, 2.917, 5.989], [9.453, 7.585, 5.002], [7.463, 7.956, 11.002], [5.29, 3.991, 6.292], [3.101, 4.446, 9.583], [0.302, 7.784, 1.313], [7.23, 1.701, 3.661], [1.531, 4.255, 1.24]], "O": [[4.837, 0.638, 0.14], [8.91, 4.088, 5.129], [0.211, 5.804, 0.732], [4.988, 5.281, 2.07], [7.087, 5.054, 7.353], [9.376, 7.338, 0.585], [4.032, 2.748, 10.005], [4.406, 4.643, 7.979], [5.916, 2.409, 7.768], [5.602, 7.623, 10.241], [8.582, 2.747, 7.523], [6.316, 2.388, 5.376], [0.125, 2.236, 6.954], [10.996, 9.807, 1.501], [4.579, 10.555, 2.699], [7.052, 1.255, 10.038], [6.465, 10.8, 6.52], [1.719, 7.663, 2.759], [10.203, 4.441, 8.457], [8.124, 9.686, 0.68], [5.82, 4.651, 4.268], [9.231, 8.644, 3.253], [10.451, 10.327, 9.956], [1.689, 4.017, 8.032], [4.92, 7.542, 3.843], [5.304, 2.113, 2.816], [5.018, 5.295, 10.201], [8.522, 2.721, 2.513], [9.835, 6.203, 6.611], [2.99, 5.411, 0.411], [10.51, 6.125, 3.668], [7.446, 10.943, 3.132], [3.967, 7.304, 8.192], [9.313, 4.075, 0.126], [2.341, 0.008, 1.531], [9.916, 1.852, 10.121], [10.603, 6.713, 9.266], [7.88, 6.267, 9.851], [8.448, 1.195, 5.207], [2.654, 7.141, 5.66], [10.22, 0.297, 3.359], [1.222, 10.808, 6.792], [2.302, 4.915, 3.139], [0.36, 1.309, 1.13], [7.892, 5.427, 2.482], [6.155, 8.17, 7.304], [5.124, 6.143, 6.206], [2.005, 6.244, 9.231], [4.509, 0.134, 8.561], [8.873, 0.753, 0.989], [7.701, 9.268, 9.363], [0.949, 4.889, 5.776], [3.032, 2.718, 1.834], [6.394, 7.242, 1.507], [3.166, 9.316, 7.373], [3.618, 3.602, 5.201], [2.943, 1.754, 7.073], [3.788, 8.04, 1.172], [0.293, 8.014, 5.096], [1.277, 3.561, 10.513], [1.04, 7.985, 7.633], [3.75, 9.313, 5.063], [1.418, 1.827, 4.167], [2.483, 9.982, 9.643], [10.912, 3.559, 2.192], [8.853, 8.935, 6.352], [1.728, 10.133, 3.856], [7.575, 6.868, 4.696], [1.438, 1.012, 9.344], [8.418, 0.131, 8.009], [1.267, 8.383, 10.845]], "Ta": [[7.469, 1.396, 6.747], [4.692, 6.526, 0.598], [9.667, 5.83, 10.549], [5.325, 1.548, 9.422], [6.407, 6.27, 3.374], [8.835, 4.529, 6.953], [4.406, 7.854, 6.238], [2.325, 8.143, 8.951], [9.842, 2.369, 0.899], [2.599, 0.168, 8.018], [7.508, 9.549, 7.438], [0.906, 0.496, 2.977], [8.991, 10.243, 2.345], [4.073, 0.941, 1.715]]}}, "structure_relaxed_by_dft": {"cubic_cell_side_angstrom": 11.076, "positions_angstrom": {"Hf": [[1.717, 9.197, 5.77], [0.2, 2.623, 8.833], [0.96, 10.563, 10.862], [3.491, 8.922, 3.002], [8.597, 11.01, 10.107], [1.332, 6.254, 4.299], [9.326, 4.468, 3.214], [5.705, 6.201, 8.495], [0.56, 5.822, 7.725], [4.087, 3.816, 3.21], [1.685, 2.929, 5.979], [9.412, 7.533, 4.988], [7.395, 7.927, 10.953], [5.267, 3.949, 6.263], [3.089, 4.419, 9.542], [0.274, 7.741, 1.298], [7.168, 1.691, 3.638], [1.508, 4.223, 1.243]], "O": [[4.86, 0.539, 0.12], [8.849, 4.073, 5.097], [0.184, 5.766, 0.727], [4.932, 5.282, 2.083], [7.05, 5.01, 7.31], [9.303, 7.306, 0.562], [4.039, 2.729, 10.039], [4.385, 4.589, 7.949], [5.929, 2.402, 7.757], [5.534, 7.614, 10.185], [8.568, 2.726, 7.504], [6.215, 2.308, 5.35], [0.112, 2.246, 6.913], [10.924, 9.761, 1.485], [4.578, 10.556, 2.741], [7.064, 1.308, 10.061], [6.464, 10.73, 6.429], [1.699, 7.636, 2.735], [10.163, 4.444, 8.472], [8.061, 9.635, 0.685], [5.813, 4.584, 4.237], [9.203, 8.571, 3.234], [10.407, 10.267, 9.896], [1.687, 3.999, 7.991], [4.888, 7.535, 3.862], [5.289, 2.123, 2.739], [4.979, 5.284, 10.153], [8.447, 2.708, 2.472], [9.807, 6.169, 6.592], [2.964, 5.383, 0.422], [10.463, 6.085, 3.634], [7.417, 10.89, 3.132], [3.952, 7.25, 8.116], [9.242, 4.049, 0.124], [2.344, 11.016, 1.521], [9.86, 1.824, 10.06], [10.554, 6.73, 9.216], [7.805, 6.238, 9.77], [8.429, 1.262, 5.169], [2.637, 7.112, 5.65], [10.172, 0.311, 3.357], [1.241, 10.803, 6.773], [2.28, 4.883, 3.11], [0.377, 1.287, 1.105], [7.842, 5.412, 2.44], [6.142, 8.111, 7.248], [5.107, 6.077, 6.166], [2.011, 6.218, 9.2], [4.556, 0.134, 8.519], [8.861, 0.714, 0.989], [7.659, 9.213, 9.322], [0.943, 4.882, 5.757], [2.979, 2.668, 1.826], [6.337, 7.222, 1.514], [3.183, 9.293, 7.354], [3.593, 3.593, 5.164], [2.982, 1.79, 7.075], [3.753, 8.056, 1.158], [0.297, 7.967, 5.078], [1.272, 3.529, 10.462], [1.051, 7.977, 7.609], [3.702, 9.296, 5.037], [1.419, 1.838, 4.168], [2.511, 9.957, 9.615], [10.852, 3.513, 2.185], [8.858, 8.907, 6.321], [1.698, 10.091, 3.839], [7.537, 6.817, 4.698], [1.441, 1.014, 9.314], [8.355, 0.136, 7.988], [1.266, 8.346, 10.792]], "Ta": [[7.431, 1.39, 6.713], [4.636, 6.521, 0.593], [9.598, 5.803, 10.463], [5.338, 1.549, 9.424], [6.363, 6.236, 3.363], [8.806, 4.501, 6.931], [4.403, 7.807, 6.16], [2.353, 8.117, 8.921], [9.785, 2.354, 0.885], [2.632, 0.184, 7.994], [7.488, 9.492, 7.393], [0.902, 0.517, 2.96], [8.963, 10.181, 2.336], [4.062, 0.928, 1.672]]}}, "run_times": ["melt and quench on the learned potential PET-MAD-S 1.6, 5 runs (100 to 103 atoms): 4,018 to 9,391 s each on 4 vCPUs (AMD EPYC, Intel Xeon).", "r²SCAN+rVV10 relaxation in VASP, 6 runs (100 to 103 atoms): 457 to 1,169 s each on 16 vCPUs (AMD EPYC, Intel Xeon).", "r²SCAN response to a field in VASP, 4 runs (100 to 103 atoms): 1,291 to 4,240 s each on 16 vCPUs (AMD EPYC, Intel Xeon).", "r²SCAN+rVV10 force constants in VASP, 4 runs (100 to 103 atoms): 570 to 1,103 s each on 16 vCPUs (AMD EPYC, Intel Xeon).", "r²SCAN+rVV10 elastic constants in VASP, 6 runs (100 to 103 atoms): 937 to 2,119 s each on 16 vCPUs (AMD EPYC, Intel Xeon).", "HSE06 levels in VASP, 4 runs (100 to 103 atoms): 231 to 431 s each on 16 vCPUs (AMD EPYC, Intel Xeon).", "r²SCAN optical spectrum in VASP, 4 runs (100 to 103 atoms): 544 to 1,282 s each on 16 vCPUs (AMD EPYC, Intel Xeon).", "melt and quench on the learned potential PET-MAD-S 1.6 (with VASP's single points, to correct its pressure) (103 atoms): 4,608 s on 4 vCPUs (Intel Xeon)."]}